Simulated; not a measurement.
{"formula": "NaCl", "space_group": "Fm-3m", "property": "the elastic constants, and the bulk, shear and Young's moduli", "method": {"name": "small strains, starting from the crystal as relaxed in optB88-vdW", "program": "VASP 6.6.1", "run_in": "optB88-vdW", "as_run": ["VASP strained the relaxed crystal, in optB88-vdW."], "in_general": "The cell is strained slightly along each independent direction, its atoms are relaxed, and the elastic constants are read from the stresses, in the ground state's own method and magnetic order. The moduli are Hill's means for a dense polycrystal at 0 K. They say how a perfect crystal gives at first, and nothing of when it yields or breaks. Our DFT code, VASP or ABINIT gives the forces and stresses, and our own scripts fit the constants to them. Outside our DFT code they also relax the atoms, and they correct VASP's stress for its cutoff."}, "notes": ["VASP strained the relaxed crystal, in optB88-vdW."], "structure": {"cell": {"a": 5.609}, "sites": [["Na", "4a", 0, 0, 0], ["Cl", "4b", 0.5, 0.5, 0.5]], "relaxed_in": "optB88-vdW", "starting_structure": "a measured one from the Crystallography Open Database"}, "values": {"bulk_modulus_in_GPa": 27, "shear_modulus_in_GPa": 17, "Young's_modulus_in_GPa": 42}, "notes_on_the_results": {"notes": ["Elastic constants in GPa (atoms relaxed under strains of about 1%): C₁₁ = 60.2, C₁₂ = 11.0, C₄₄ = 13.0.", "A polycrystal, by Hill's mean: bulk modulus 27.4 GPa, shear modulus 16.8 GPa, Young's modulus 41.9 GPa, Poisson's ratio 0.25."]}, "run_times": {"this_calculation": ["The learned potential PET-OMat, finite-difference Hessian to precondition DFT's relaxation, 2 runs (2 atoms): 1 s each on 4 vCPUs (AMD EPYC).", "VASP, optB88-vdW relaxation in a fixed cell for the elastic constants, 2 runs (2 atoms, 432 k-points, 1 step): 11 to 19 s each on 16 vCPUs (AMD EPYC).", "Together these used 8.1 vCPU-minutes."]}}